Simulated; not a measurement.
{"formula": "CrHfTiO6", "space_group": "P4_2nm", "property": "magnetic ground state among collinear orders", "method": {"name": "r²SCAN+U (U = 1 eV on Cr and 1.4 eV on Ti)", "program": "dft", "known_error": "On oxides and halides with a U in our tests, it told rightly whether a magnet has a net moment or is an antiferromagnet in 158 of 184, missed measured ordered moments by 0.3 μB on average, and gave an order to 10 of 11 that really have none. Its competing phases and elements may have used any of our builds. Put on one zero, their energies agreed within 0.13 meV per atom in nine of ten, but about one magnetic run in fifty ended in another state."}, "notes": ["The moments are spins alone, and a site's is that within a sphere whose radius is about 0.4 of its atom's shortest bond.", "A label such as O3 counts that element's sites, in the structure's order.", "The values with spin–orbit coupling rest on a further run, with no atom moved and the spins started along c. All the others leave it out."], "caution": "Some of these results are doubtful; see the notes after them.", "values": {"magnetic_order": "ferromagnetic", "kind_of_order_is_decided_in_this_method": true, "net_moment_μB_per_formula_unit": 2.0, "magnetisation_T": 0.24, "site_moments_μB": {"Cr": 1.77, "Ti": 0.04, "O3": -0.07}, "with_spin_orbit": {"sizes_of_spin_moments_μB": {"Cr": 1.77}, "net_spin_moment_μB_per_formula_unit": 2.0}, "without_it_on_the_same_k_points": {"sizes_of_spin_moments_μB": {"Cr": 1.77}, "net_spin_moment_μB_per_formula_unit": 2.0}, "list_of_orders": [{"order": "parallel spins", "energy_meV_per_magnetic_atom": 0}, {"order": "spins opposed in none of the Cr–Cr pairs at 4.62 Å and half at 5.61 Å", "energy_meV_per_magnetic_atom": 1.8}, {"order": "spins opposed in none of the Cr–Cr pairs at 4.62 Å and all at 5.61 Å", "energy_meV_per_magnetic_atom": 3.7}, {"order": "spins opposed in half of the Cr–Cr pairs at 4.62 Å and half at 5.61 Å", "energy_meV_per_magnetic_atom": 4.2}, {"order": "spins opposed in all of the Cr–Cr pairs at 4.62 Å and half at 5.61 Å", "energy_meV_per_magnetic_atom": 6.1}]}, "structure": {"cell": {"a": 4.616, "c": 9.126}, "sites": [["Cr", "2a", 0, 0, 0], ["Hf", "2a", 0, 0, 0.3308], ["Ti", "2a", 0, 0, 0.6694], ["O", "4c", 0.1859, 0.1859, 0.8353], ["O", "4c", 0.2013, 0.2013, 0.1562], ["O", "4c", 0.2083, 0.2083, 0.506]], "relaxed_in": "r²SCAN+U (U = 1 eV on Cr and 1.4 eV on Ti)", "starting_structure": "a calculated one from the Alexandria database"}, "ground_state": {"method": "r²SCAN+U", "program": "dft", "energy_above_hull_meV_per_atom": 90}, "notes_on_the_results": {"notes": ["By their coarse meshes of k-points, the list's energies can be several meV off.", "This is the lowest state found from 14 collinear starts. The list's distances and energies, per Cr, are from rougher runs with fewer k-points, on the structure relaxed from parallel spins. With the full k-points, and relaxed only where that promised a gain, the best other state of short period (spins opposed in none of the pairs at 4.62 Å and all at 5.61 Å) lies 3.7 meV per Cr higher. An order that turns over less often, as with two layers up and two down, or unevenly, as with one spin in four, lies closer to parallel spins, at +1.8 meV per Cr with the full k-points, but isn't counted as the best other state. The list leaves out further states, from +4.7 up.", "The electrons with a U may settle in several states, and this is the lowest that a search found in this cell.", "In our tests on oxides of tetravalent or pentavalent Cr, so narrow a gap in r²SCAN with a U was typically a quarter of HSE06's. So it may be several times too narrow, though the only one that we could set against measurement was too wide."]}}